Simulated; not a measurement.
{"formula": "Ti3O2", "space_group": "R-3c", "property": "phonon-limited electrical resistivity", "method": {"name": "Harmonic phonons and their coupling to the electrons by linear response in r²SCAN, without spin–orbit coupling, and then the Boltzmann equation, whose result our own script scales to the converged plasma energy", "program": "dft", "known_error": "In our tests it gave 0.35 to 1.6 times the measured resistivities of 37 compounds, and typically 0.85 times."}, "notes": ["The mesh of phonons stands for a supercell 13 Å wide. The electrons' smearing of 0.4 eV, with which the phonons were calculated, can hide a weak charge-density wave. For the sums over the Fermi surface, the phonons and their coupling were interpolated onto a much denser mesh.", "The resistivity that is given without an axis is the inverse of the conductivity's mean over directions, the mean free path is a mean too, and the plasma energy a root mean square.", "In our tests on 20 superconductors, λ in r²SCAN was typically 1.5 times the value inferred from experiment."], "caution": "Some of these results are doubtful; see the notes after them.", "values": {"resistivity_300K_microohm_cm": 71, "resistivity_by_axis_300K_microohm_cm": {"a": 77, "c": 60}, "resistivity_rise_300K_percent_per_K": 0.42, "resistivity_77K_microohm_cm": 6.4, "resistivity_of_8nm_wire_along_best_of_three_axes_300K_microohm_cm": 89, "current_weighted_mean_free_path_300K_nm": 5.8, "drude_lifetime_300K_fs": 22, "electronic_thermal_conductivity_by_wiedemann_franz_300K_W_per_m_K": 10, "plasma_energy_eV": 1.8, "plasma_energy_by_axis_eV": {"a": 1.7, "c": 2.0}, "root_mean_square_fermi_speed_1e6_m_per_s": 0.24, "states_of_both_spins_at_fermi_level_per_eV_per_atom": 0.24, "electron_phonon_coupling_lambda": 0.22, "transport_electron_phonon_coupling": 0.23, "phonon_energy_below_which_half_of_the_transport_coupling_lies_meV": 26, "phonon_energy_below_which_half_of_the_resistivity_at_77K_lies_meV": 21}, "structure": {"cell": {"a": 5.093, "c": 14.827}, "sites": [["Ti", "18e", 0.3306, 0, 0.25], ["O", "12c", 0, 0, 0.1625]], "relaxed_in": "r²SCAN", "starting_structure": "a calculated one from the Materials Project"}, "ground_state": {"method": "r²SCAN", "program": "dft", "energy_above_hull_meV_per_atom": 55, "magnetic_order": "none"}, "notes_on_the_results": {"notes": ["The ground state is a semimetal, whose bands overlap by under 0.5 eV, so the values depend strongly on where the functional puts the bands' edges. Two such crystals that we compared with measurements got only about a third of their measured resistivities.", "The density of states is averaged over much less than 0.1 eV, and a mean over that range differs from it.", "In μΩ cm, the resistivity is 1207 times the transport coupling, λ_tr, over the square of the plasma energy in eV, times 0.87 for how fully 300 K excites the phonons, and times 0.95 for the rest: the current favours the states that scatter least, and the bands change within kT of the Fermi level. The rise with temperature and the value at 77 K are by Ziman's formula, which at 77 K lay 10 to 80% above the full Boltzmann equation in our tests.", "The wire is a square one along c, the best of three directions at right angles, whose walls scatter every electron diffusely. Wires in other directions may differ: in our two tests on cubic metals, they gave up to 7% more in NiAl, and about twice as much in ReO₃.", "The mean free path isn't scaled to the converged plasma energy, and its convergence with the mesh for the Fermi surface wasn't checked. With an eighth of the points on the mesh for the Fermi surface, the resistivity comes out within 1%, and the wire's differs by under 1%. The full mesh's density of states is within 3% of the converged one. The phonons' own mesh wasn't refined. At q = (0, 0, 1.5) and q = (0.5, 0, 0.5) in the reciprocal axes of the cell that is given, where a distortion would double the primitive cell, the phonons are merely interpolated, so an instability there could be missed."]}, "run_times": {"this_property": ["r²SCAN single point, 2 runs (10 atoms): 5 s (108 k-points) and 17 s (800 k-points) on 4 vCPUs (Intel Xeon).", "r²SCAN relaxation (10 atoms, 432 k-points, 3 steps): 8 s on 16 vCPUs (Intel Xeon).", "r²SCAN DFPT electron–phonon coupling with its ground state, Boltzmann resistivity and Eliashberg equations (10 atoms, 432 k-points, 16-point q-mesh, 8,192-point fine k- and q-mesh): 39 min on 60 vCPUs (Intel Xeon).", "Together these used 39 vCPU-hours."]}}